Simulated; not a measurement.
{"formula": "Y3Mg4Pd4", "space_group": "Immm", "property": "electric field gradients and quadrupole couplings", "method": {"name": "r²SCAN", "program": "our DFT code", "known_error": "In our tests on 74 crystals, 83 quadrupole couplings of various elements lay typically 10% from the measured ones, and within 25% four times in five, though small ones can be far off."}, "notes": ["The gradients are for atoms at rest. Vzz is the tensor's principal value of largest size. A coupling is the size of eQVzz/h, for the isotope's tabulated quadrupole moment Q (Stone, IAEA, INDC(NDS)-0833, 2021). A site's number counts its element's sites in the structure's order."], "caution": "Some of these results are doubtful; see the notes after them.", "structure": {"cell": {"a": 3.915, "b": 8.042, "c": 14.749}, "sites": [["Y", "2a", 0, 0, 0], ["Y", "4j", 0.5, 0, 0.3849], ["Mg", "8l", 0, 0.309, 0.3279], ["Pd", "4h", 0, 0.1915, 0.5], ["Pd", "4i", 0, 0, 0.2348]], "relaxed_in": "r²SCAN", "starting_structure": "a calculated one from the Alexandria database"}, "values": {"sites": {"Y1": {"Vzz_1e21_V_per_m2": -3.64, "asymmetry": 0.63}, "Y2": {"Vzz_1e21_V_per_m2": -6.27, "asymmetry": 0.83}, "Mg": {"Vzz_1e21_V_per_m2": -0.8, "asymmetry": 0.52, "Vzz_axis": "at 48° to its shortest bond (to Pd)", "isotope": "25Mg", "quadrupole_coupling_size_MHz": 3.85, "highest_NQR_line_MHz": 1.1}, "Pd1": {"Vzz_1e21_V_per_m2": 6.39, "asymmetry": 0.67, "isotope": "105Pd", "quadrupole_coupling_size_MHz": 102, "highest_NQR_line_MHz": 28.5}, "Pd2": {"Vzz_1e21_V_per_m2": -3.83, "asymmetry": 0.57, "isotope": "105Pd", "quadrupole_coupling_size_MHz": 61.1, "highest_NQR_line_MHz": 17.4}}}, "ground_state": {"method": "r²SCAN", "program": "our DFT code", "energy_above_hull_meV_per_atom": 44, "magnetic_order": "none"}, "notes_on_the_results": {"notes": ["The gradient at Pd1 and Pd2 is what is left of large parts that cancel. In our repeats of gradients over 0.3 × 10²¹ V/m² that passed our other checks, our DFT code's and VASP's sizes differed by over a quarter at 3 of 36 sites of Pd and 12 of 55 of Pt.", "At Y1, Y2, Pd1 and Pd2, a coarser mesh of k-points may change the gradient by up to a quarter, or by 0.04 × 10²¹ V/m² where it is small.", "Where the asymmetry is near 1, Vzz's sign and axis say little."]}, "run_times": {"this_property": ["Our DFT code, r²SCAN single point with electric field gradients (11 atoms, 960 k-points): 12 s on 16 vCPUs (AMD EPYC).", "Our DFT code, r²SCAN single point with electric field gradients (11 atoms, 400 k-points): 27 s on 4 vCPUs (AMD EPYC).", "Together these used 5.0 vCPU-minutes."]}}